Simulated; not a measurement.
{"formula": "KSn(C2O4)F", "space_group": "P2_1/c", "property": "lattice thermal conductivity", "of": {"temperature_K": 600}, "method": {"name": "the phonons' Boltzmann equation with three-phonon, four-phonon and isotope scattering, and wave-like tunnelling between branches, on forces from r²SCAN+rVV10", "program": "The DFT code, phono3py 4.13 and FourPhonon 1.3, with our own scripts for the force constants", "known_error": "In our tests near 300 K, some in PBEsol, crystals that were too anharmonic for this method or had imaginary modes came out at 0.3 to 4 times the measured value."}, "notes": ["Wavevectors q are in the reciprocal axes of the conventional cell.", "The values leave out spin–orbit coupling.", "The remaining notes are on the crystal's structure and ground state.", "The gap in r²SCAN+rVV10 is typically 20 to 30% too narrow, by our tests."], "caution": "Some of these results are doubtful; see the notes after them.", "values": {"conductivity_W_per_m_K": null}, "structure": {"cell": {"a": 7.683, "b": 9.52, "c": 7.6, "beta": 112.05}, "sites": [["K", "4e", 0.1159, 0.3218, 0.416], ["Sn", "4e", 0.3512, 0.6839, 0.4534], ["C", "4e", 0.256, 0.517, 0.0513], ["C", "4e", 0.2929, 0.502, 0.8649], ["O", "4e", 0.2307, 0.0873, 0.6334], ["O", "4e", 0.2572, 0.6448, 0.1071], ["O", "4e", 0.3248, 0.1139, 0.3125], ["O", "4e", 0.2877, 0.6188, 0.7782], ["F", "4e", 0.0764, 0.627, 0.3664]], "relaxed_in": "r²SCAN+rVV10", "starting_structure": "a measured one from the Crystallography Open Database"}, "ground_state": {"method": "r²SCAN+rVV10", "program": "dft", "energy_above_hull_meV_per_atom": 126, "magnetic_order": "none"}, "notes_on_the_results": {"notes": ["The conductivity isn't settled, since at 600 K the calculated widths of its phonons are on average 31.4% of their frequencies, counting none as over 100%, and we trust this perturbation theory only up to 8%. Without four-phonon scattering, whose calculated rates are unsure once they are so high, the mean width would be 8.1%. The fitted force constants give no imaginary phonon.", "Much of the heat would pass by tunnelling between modes, which this method overestimates in a crystal of weakly bound layers, chains or molecules. The solution itself came to 0.63 W/(m K), as a mean over directions. That and the figures below may be far off, and count as no values. In our tests, crystals that were too anharmonic mostly came out at 0.4 to 0.9 times their measured conductivities, but CuI at 4 times. The force constants were fitted to the forces in 70 randomly displaced supercells, with Born charges found by perturbation theory with r²SCAN.", "By direction, the solution came to 0.43 W/(m K) along a, 0.83 along b and 0.76 along c, and its principal values are 0.31, 0.77 and 0.83. The lowest lies 9° from the normal to b and c. The lowest isn't settled, since much of it is tunnelling between modes, which this method overestimates across weakly bound layers or chains.", "The heat capacity is 2.46 MJ/(m³ K). In displacements as large as classical thermal motion's, the cubic forces are 20% of the harmonic ones. The strongest bonds set that figure, which says little of a loosely held atom. Over all the modes, most of which carry little heat, the phonons' widths are on average 31.4% of their frequencies, and would be 8.1% without four-phonon scattering. Four-phonon collisions make 55% of the scattering of those that carry the heat.", "Half of the heat is carried by phonons below 38 cm⁻¹, and nine tenths below 207, in a spectrum that reaches 1742 and whose widest gap runs from 901 to 1270. Half is carried by free paths of over 1.3 nm, in modes that hold 1.1% of the heat capacity. Half is carried by phonons that are faster than 1.8 km/s, and half by those that live longer than 0.69 ps. These medians follow whichever modes still carry the heat, so more scattering can raise them.", "By frequency, in steps of 50 cm⁻¹ from zero, the shares of the heat are 69, 13, 5, 2, 4, 1, 0, 0, 0 and 3%, with 4% above 500. By branch, counted from the lowest at each wavevector, the first 6 carry 26, 23, 9, 10, 5 and 3%, and the other 102 together 24%.", "These are the 8 modes with the largest shares of the heat on this mesh of 125 wavevectors, each with its number of equivalent wavevectors, its frequency, speed and lifetime, and their joint share: branch 2 at q = (1/5, 0, −1/5), ×2, 23 cm⁻¹, 2.2 km/s, 3.5 ps, 3.8%; branch 1 at q = (0, 0, 1/5), ×2, 18 cm⁻¹, 2.2 km/s, 2.8 ps, 3.2%; branch 1 at q = (1/5, 1/5, −1/5), ×4, 22 cm⁻¹, 2.1 km/s, 1.7 ps, 2.9%; branch 2 at q = (0, 0, 1/5), ×2, 21 cm⁻¹, 2.2 km/s, 2.5 ps, 2.8%; branch 1 at q = (1/5, 0, −1/5), ×2, 21 cm⁻¹, 2.2 km/s, 2.0 ps, 2.4%; branch 1 at q = (0, 1/5, 1/5), ×4, 20 cm⁻¹, 2.1 km/s, 1.4 ps, 2.3%; branch 2 at q = (1/5, 1/5, −1/5), ×4, 30 cm⁻¹, 2.3 km/s, 1.0 ps, 1.9%; branch 2 at q = (1/5, 1/5, 0), ×4, 27 cm⁻¹, 2.0 km/s, 1.2 ps, 1.9%. The modes nearest Γ also stand for the longer waves that the mesh misses, so their shares, and those of the lowest frequencies, depend on the mesh. The four-phonon rates are sampled at random, so the lifetime and share of a mode that is scattered mostly that way can be far off.", "It would be 34% higher without four-phonon scattering, the same with one isotope of each element, and the same by relaxation times, which treat every collision as resisting the flow. Tunnelling between modes gives 82% of it, or 0.52 W/(m K), which is left out of the shares of the heat above. Our own correction for the longest sound waves, which phono3py's mesh samples poorly, gives 3% of the conductivity. In grains of 100 nm, whose walls scatter every phonon, it is 0.63 W/(m K), or 100% as much. That includes 0.52 W/(m K) of tunnelling, which was calculated again with the walls' scattering added to the modes' widths. Of the heat in those grains, tunnelling aside, half is carried below 38 cm⁻¹ and nine tenths below 220, and the lowest three branches carry 57%. Tunnelling isn't calculated again for the mean values without four-phonon scattering and with one isotope of each element, but is held at 0.52 W/(m K).", "By the fitted force constants, the lowest optical mode at Γ is 27 cm⁻¹, with 79% of its kinetic energy on Sn; and the lowest mode of the waves that double the cell, at q = (1/2, 0, 0), is 19 cm⁻¹, moving the atoms mostly along c, with 57% of its kinetic energy on Sn, 18% on O and 11% on K. Under 40 cm⁻¹ the fit can be off by tens of cm⁻¹, and can hide a weak instability. A mode can be low because its atoms are heavy, so these shares needn't show which atom is held most loosely.", "At 600 K its phonons are strongly damped. Heat then also shifts their frequencies, which is left out, and can change the value by a third or more. The widths and the four-phonon share may be too high, and the conductivity too low, since the crystal has stiff bonds, with phonons up to 1742 cm⁻¹, and where such bonds swing, as in a molecular ion, this method can overstate four-phonon scattering.", "A separate calculation of its harmonic spectrum, by frozen waves, found no imaginary mode at its own wavevectors.", "The remaining notes are on the crystal's structure and ground state.", "Its volume ends 7% smaller than in the measured structure from which it began. The calculation leaves out thermal and zero-point expansion."]}, "run_times": {"this_property": ["Drawing of randomly displaced supercells: 4 s on 4 vCPUs (AMD EPYC).", "r²SCAN+rVV10 single point, 74 runs: from 8 s (108 atoms, 1 k-point) to 50 s (180 atoms, 4 k-points) on 16 vCPUs (AMD EPYC), summing to 23 min.", "r²SCAN DFPT permittivity and Born charges with their ground state (36 atoms, 45 k-points, further k-points of its own for the field's response): 32 s on 16 vCPUs (AMD EPYC).", "phono3py and FourPhonon, phonon Boltzmann transport with three-phonon scattering and randomly sampled four-phonon processes, after a fit of force constants to given forces (36 atoms, 125 three-phonon q-points): 18 min on 16 vCPUs (AMD EPYC).", "Together these used 11 vCPU-hours."]}}